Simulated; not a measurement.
{"formula": "NbMo6Cr", "space_group": "Amm2", "property": "magnetic ground state among collinear orders", "method": {"name": "r²SCAN", "program": "dft", "known_error": "On metals of V to Ni other than oxides and halides in our tests, it told rightly whether a magnet has a net moment or is an antiferromagnet in 82 of 96, made strong magnets' net moments 14% too large on average, and gave moments to 13 of 22 that have no magnetic order. Its competing phases and elements may have used any of our builds. Put on one zero, their energies agreed within 0.13 meV per atom in nine of ten, but about one magnetic run in fifty ended in another state."}, "notes": ["The moments are spins alone, and a site's is that within a sphere whose radius is about 0.4 of its atom's shortest bond.", "A label such as Mo1 counts that element's sites, in the structure's order.", "Moments that are too large can reverse the polarisation's sign, as they do in iron.", "r²SCAN puts the magnetic metals Cr, Fe and Co too low in energy beside many of their compounds, so one that has been made can seem unstable, most of all where that element is among its competing phases.", "In our tests r²SCAN made most magnetic metals' net moments too large, a few by over half. A weak moment can be several times too large, and even a large one may not be real."], "caution": "Some of these results are doubtful; see the notes after them.", "values": {"magnetic_order": "ferromagnetic", "kind_of_order_is_decided_in_this_method": true, "net_moment_μB_per_formula_unit": 0.69, "magnetisation_T": 0.065, "site_moments_μB": {"Nb": -0.17, "Mo1": -0.27, "Mo2": 0.17, "Mo3": 0.15, "Mo4": -0.28, "Cr": 1.32}, "spin_polarisation_at_fermi_level_percent": -9, "list_of_orders": [{"order": "parallel spins", "energy_meV_per_magnetic_atom": 0}, {"order": "spins opposed in half of the Cr–Cr pairs at 4.44 Å and none at 5.44 Å (0.8 μB on Cr)", "energy_meV_per_magnetic_atom": 22}, {"order": "spins opposed in all of the Cr–Cr pairs at 4.44 Å and none at 5.44 Å (0.6 μB on Cr)", "energy_meV_per_magnetic_atom": 27}, {"order": "spins opposed in all of the Cr–Cr pairs at 4.44 Å and half at 5.44 Å (0.4 μB on Cr)", "energy_meV_per_magnetic_atom": 41}]}, "structure": {"cell": {"a": 4.436, "b": 8.883, "c": 6.281}, "sites": [["Nb", "2a", 0, 0, 0], ["Mo", "2a", 0, 0, 0.4955], ["Mo", "2b", 0.5, 0, 0.7437], ["Mo", "4d", 0, 0.2476, 0.2483], ["Mo", "4e", 0.5, 0.2496, 0.497], ["Cr", "2b", 0.5, 0, 0.2496]], "relaxed_in": "r²SCAN", "starting_structure": "a calculated one from the Alexandria database"}, "ground_state": {"method": "r²SCAN", "program": "dft", "energy_above_hull_meV_per_atom": 74}, "notes_on_the_results": {"notes": ["By their coarse meshes of k-points, the list's energies can be several meV off.", "The polarisation is averaged over about 0.1 eV, and is negative since it favours the minority spin.", "The opposed moments on Mo are too small to count in the order's name, and over 0.5 μB they would make it ferrimagnetic.", "No state is clearly lower than this one, of those found from 12 collinear starts. The list's distances and energies, per Cr, are from rougher runs with fewer k-points, on the structure relaxed from parallel spins. With the two compared states relaxed and with the full k-points, the best other state of short period (spins opposed in all of the pairs at 4.44 Å and none at 5.44 Å) lies 42 meV per Cr higher. An order that turns over less often, as with two layers up and two down, or unevenly, as with one spin in four, lies closer to parallel spins, at +39 meV per Cr with the full k-points, but isn't counted as the best other state. The list leaves out the state without moments, which lies at +42."]}}